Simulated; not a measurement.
{"material": "Sn(100) on Al₂O₃(01−12) (corundum structure)", "family": "metal films on oxides and halides", "design": {"metal": "Sn(100)", "substrate": "Al2O3(01-12)"}, "interface": "Sn(100) on Al₂O₃(01−12) (corundum structure)", "metal_structure": "β-tin", "model": "A clean film on a clean face, at 0 K. It is strained to a common cell with at least six of its atoms to a layer, and never to a smaller one or a multiple of that, even where the two lattices match, so it usually meets the face at many different sites. The work of adhesion is the work to part them, or twice the metal's surface energy if that is less. The contact angle follows from it by the Young–Dupré equation.", "method": "r²SCAN+rVV10 with PAW at 450 eV, in the DFT code. The learned potential PET-MAD searched for the face's reconstruction and the film's placing, and DFT relaxed the lowest that it found, with the ceramic's lower half held and the film's outer layers rigid. There is no dipole correction. Each material's crystal and surface energy, and an insulator's band edges, were calculated once beforehand, and aren't among this design's timed runs.", "check_against_measurements": {"summary": "The work of adhesion was compared with published wetting, mostly read at second hand (Harding 1970, Ogino 1973, Li 1992, Gladkikh 2015, and others). Nearly all is of liquid drops, whose works were divided by 0.78, the median ratio of the liquids' measured tensions to the calculated surface energies. On 46 pairs, changes were 0.73 J/m² off, against 0.84 for predicting none, but changes of substrate alone were no better than predicting none, and Fe, Co and Ni on silica came out about 1 J/m² too low. So the least change is supported only for a change of metal. A single contact angle, fitted to all pairs, does better, at 0.60. Pairs that reacted in the laboratory were left out, though some are allowed here, such as Ti on MgO. The angle was not scored, and the height and the barrier are unchecked. Three pairs that were found later, on Y₂O₃ and BaTiO₃, were missed by 0.4 to 0.6 J/m², and leave those figures nearly as they are. Only 16 of the listed crystals were compared, so the rest are unchecked, as are films of Sb, Bi and compounds.", "properties": {"work of adhesion": {"bar": "missed, with an error in a change of 0.73 J/m² where at most 0.45 was allowed, and 73% of signs right where 80% were needed", "least_change_taken_as_resolved": "0.8 J/m²"}}, "failed": {"a work of adhesion's change between two substrates": "an error in a change of 0.68 J/m², against a bar of 0.45 and 0.60 for predicting no change"}}, "known_limit": "The work to part is the strained film's, while the metal's surface energy is the unstrained one. The contact angle, the cap on the work of adhesion and any interface energy therefore mix the two, and may be biased where the strain changes the film's area by over 5%, as it does in this cell. The size of that bias wasn't calculated.", "work_of_adhesion_J_per_m2": 0.56, "work_to_part_J_per_m2": 0.56, "work_to_part_before_sides_relax_J_per_m2": 0.69, "work_to_part_by_PET_MAD_J_per_m2": 0.16, "given_back_as_sides_relax_J_per_m2": {"film": 0.04, "ceramic": 0.1}, "contact_angle_degrees": 94, "metal_surface_energy_J_per_m2": 0.59, "ceramic_surface_energy_mean_of_both_faces_J_per_m2": 2.17, "first_layer_above_highest_ceramic_atom_angstrom": 2.57, "first_layer_to_nearest_ceramic_atom": {"Sn–O": {"least_angstrom": 2.38, "mean_angstrom": 3.05, "film_atoms": 10, "film_atoms_near_the_least": 3, "near_means_within_angstrom": 0.35}, "Sn–Al": {"least_angstrom": 2.99, "mean_angstrom": 3.33, "film_atoms": 10, "film_atoms_near_the_least": 4, "near_means_within_angstrom": 0.35}}, "in_the_top_angstrom_of_a_cell_of_the_bare_face": "4 O and 2 Al", "area_angstrom2": 97.3, "film_principal_strains": [0.0497, 0.0018], "angle_as_laid_between_film_shortest_in_plane_bond_and_face_shortest_repeat_degrees": 4.7, "k_mesh": [4, 2, 1], "electron_barrier_with_HSE06_edges_eV": 3.95, "ceramic_HSE06_gap_on_its_mesh_eV": 8.16, "barrier_range_over_the_middle_atoms_eV": 0.16, "barrier_definition": "The bulk's HSE06 conduction edge, lined up on the electrostatic potential at the slab's middle atoms, less the slab's r²SCAN+rVV10 Fermi level. The range is the span of those atoms' line-ups. That span is between single sites of a thin, relaxed slab, and isn't the mean's error. In 173 test designs the innermost atoms alone moved the mean by at most about 0.25 eV.", "bulk_HSE06_and_r2SCAN_edges_seconds_on_16_CPUs": 27, "structure_relaxed_by_PET_MAD": {"cell_angstrom": [[4.752, 5.12, 0.0], [-9.504, 10.241, 0.0], [0.0, 0.0, 31.267]], "elements": ["O", "O", "O", "O", "O", "O", "O", "O", "Al", "Al", "Al", "Al", "Al", "Al", "Al", "Al", "O", "O", "O", "O", "O", "O", "O", "O", "Al", "Al", "Al", "Al", "Al", "Al", "Al", "Al", "O", "O", "O", "O", "O", "O", "O", "O", "O", "O", "O", "O", "O", "O", "O", "O", "Al", "Al", "Al", "Al", "Al", "Al", "Al", "Al", "O", "O", "O", "O", "O", "O", "O", "O", "Al", "Al", "Al", "Al", "Al", "Al", "Al", "Al", "O", "O", "O", "O", "O", "O", "O", "O", "O", "O", "O", "O", "O", "O", "O", "O", "Al", "Al", "Al", "Al", "Al", "Al", "Al", "Al", "O", "O", "O", "O", "O", "O", "O", "O", "Al", "Al", "Al", "Al", "Al", "Al", "Al", "Al", "O", "O", "O", "O", "O", "O", "O", "O", "Sn", "Sn", "Sn", "Sn", "Sn", "Sn", "Sn", "Sn", "Sn", "Sn", "Sn", "Sn", "Sn", "Sn", "Sn", "Sn", "Sn", "Sn", "Sn", "Sn", "Sn", "Sn", "Sn", "Sn", "Sn", "Sn", "Sn", "Sn", "Sn", "Sn", "Sn", "Sn", "Sn", "Sn", "Sn", "Sn", "Sn", "Sn", "Sn", "Sn"], "positions_angstrom": [[-3.142, 9.134, 5.5], [-7.894, 9.134, 5.5], [1.61, 4.013, 5.5], [-3.142, 4.013, 5.5], [-3.987, 6.573, 5.5], [-3.987, 11.694, 5.5], [0.765, 1.453, 5.5], [0.765, 6.573, 5.5], [-2.511, 5.68, 5.905], [-2.511, 10.8, 5.905], [-7.263, 10.8, 5.905], [2.241, 5.68, 5.905], [-4.618, 8.24, 5.905], [-4.618, 13.361, 5.905], [0.134, 3.12, 5.905], [0.134, 8.24, 5.905], [-0.93, 9.716, 6.42], [-5.682, 9.716, 6.42], [3.822, 4.595, 6.42], [-0.93, 4.595, 6.42], [-1.447, 7.155, 6.42], [-6.199, 7.155, 6.42], [-6.199, 12.276, 6.42], [-1.447, 2.035, 6.42], [-2.361, 8.597, 7.186], [-7.113, 8.597, 7.186], [2.391, 3.477, 7.186], [-2.361, 3.477, 7.186], [-4.768, 6.037, 7.186], [-4.768, 11.157, 7.186], [-0.016, 0.916, 7.186], [-0.016, 6.037, 7.186], [-3.11, 5.297, 7.635], [-3.11, 10.417, 7.635], [-7.862, 10.417, 7.635], [1.642, 5.297, 7.635], [-4.019, 7.857, 7.635], [-4.019, 12.978, 7.635], [0.733, 2.736, 7.635], [0.733, 7.857, 7.635], [-0.738, 6.122, 8.912], [-5.49, 6.122, 8.912], [-5.49, 11.243, 8.912], [-0.738, 1.002, 8.912], [-1.639, 8.683, 8.912], [-6.391, 8.683, 8.912], [3.113, 3.562, 8.912], [-1.639, 3.562, 8.912], [-4.75, 7.911, 9.304], [-4.75, 13.032, 9.304], [0.002, 2.791, 9.304], [0.002, 7.911, 9.304], [-2.378, 5.351, 9.304], [-2.378, 10.471, 9.304], [-7.13, 10.471, 9.304], [2.374, 5.351, 9.304], [-3.296, 6.793, 9.998], [-3.296, 11.913, 9.998], [1.456, 1.672, 9.998], [1.456, 6.793, 9.998], [-3.832, 9.353, 9.998], [-8.584, 9.353, 9.998], [0.92, 4.233, 9.998], [-3.832, 4.233, 9.998], [-4.752, 5.676, 10.693], [-4.75, 10.797, 10.692], [0.001, 0.555, 10.692], [0.002, 5.677, 10.692], [-2.376, 8.235, 10.698], [-7.13, 8.238, 10.688], [2.377, 3.114, 10.698], [-2.38, 3.118, 10.687], [-0.736, 7.463, 11.085], [-5.488, 7.468, 11.086], [-5.488, 12.584, 11.085], [-0.736, 2.346, 11.085], [-1.642, 10.025, 11.091], [-6.39, 10.026, 11.084], [3.11, 4.905, 11.091], [-1.638, 4.906, 11.085], [-3.1, 8.281, 12.392], [-3.1, 13.43, 12.37], [1.65, 3.158, 12.39], [1.652, 8.307, 12.369], [-4.007, 5.759, 12.385], [-4.041, 10.849, 12.378], [-8.759, 10.879, 12.387], [0.712, 5.729, 12.379], [-2.399, 10.102, 12.804], [-7.096, 10.12, 12.803], [2.354, 4.985, 12.804], [-2.346, 5.002, 12.802], [-4.757, 7.57, 12.792], [-4.751, 12.644, 12.802], [-0.008, 2.449, 12.789], [-0.0, 7.525, 12.804], [-0.918, 8.982, 13.553], [-5.69, 8.973, 13.593], [-5.671, 14.102, 13.55], [-0.935, 3.852, 13.591], [-1.448, 6.426, 13.591], [-1.428, 11.539, 13.575], [-6.204, 11.546, 13.591], [3.326, 6.419, 13.575], [-2.435, 7.921, 14.178], [-7.228, 7.902, 14.097], [2.317, 2.8, 14.168], [-2.477, 2.786, 14.096], [-4.662, 5.318, 14.072], [-4.654, 10.475, 14.217], [0.089, 0.196, 14.072], [0.099, 5.353, 14.214], [-3.132, 9.583, 14.489], [-7.914, 9.576, 14.522], [1.622, 4.461, 14.487], [-3.16, 4.459, 14.516], [-3.987, 7.013, 14.564], [-3.964, 12.153, 14.481], [0.769, 1.889, 14.572], [0.792, 7.03, 14.486], [4.206, 10.248, 17.217], [3.305, 13.368, 17.166], [-2.478, 11.403, 17.283], [-3.416, 14.563, 17.217], [5.14, 7.281, 16.865], [2.266, 6.273, 17.293], [1.34, 9.391, 17.248], [0.416, 12.333, 16.888], [-0.53, 15.367, 17.205], [-1.431, 18.486, 17.169], [2.843, 4.487, 19.855], [1.893, 7.613, 19.987], [0.936, 10.692, 20.009], [0.005, 13.714, 19.893], [-0.956, 16.806, 19.835], [4.637, 8.962, 19.913], [3.676, 12.045, 19.846], [-2.006, 9.968, 19.898], [-2.99, 13.071, 19.964], [-3.951, 16.181, 19.962], [4.331, 9.945, 22.834], [3.38, 13.017, 22.834], [-2.322, 10.969, 22.834], [-3.273, 14.041, 22.834], [5.281, 6.872, 22.834], [2.192, 6.616, 22.834], [1.242, 9.689, 22.834], [0.291, 12.761, 22.834], [-0.659, 15.833, 22.834], [-1.61, 18.906, 22.834], [2.905, 4.312, 25.767], [1.955, 7.385, 25.767], [1.004, 10.457, 25.767], [0.054, 13.529, 25.767], [-0.897, 16.602, 25.767], [4.568, 9.177, 25.767], [3.618, 12.249, 25.767], [-2.085, 10.201, 25.767], [-3.035, 13.273, 25.767], [-3.986, 16.346, 25.767]]}, "structure_relaxed_by_DFT": {"cell_angstrom": [[4.752, 5.12, 0.0], [-9.504, 10.241, 0.0], [0.0, 0.0, 31.267]], "elements": ["O", "O", "O", "O", "O", "O", "O", "O", "Al", "Al", "Al", "Al", "Al", "Al", "Al", "Al", "O", "O", "O", "O", "O", "O", "O", "O", "Al", "Al", "Al", "Al", "Al", "Al", "Al", "Al", "O", "O", "O", "O", "O", "O", "O", "O", "O", "O", "O", "O", "O", "O", "O", "O", "Al", "Al", "Al", "Al", "Al", "Al", "Al", "Al", "O", "O", "O", "O", "O", "O", "O", "O", "Al", "Al", "Al", "Al", "Al", "Al", "Al", "Al", "O", "O", "O", "O", "O", "O", "O", "O", "O", "O", "O", "O", "O", "O", "O", "O", "Al", "Al", "Al", "Al", "Al", "Al", "Al", "Al", "O", "O", "O", "O", "O", "O", "O", "O", "Al", "Al", "Al", "Al", "Al", "Al", "Al", "Al", "O", "O", "O", "O", "O", "O", "O", "O", "Sn", "Sn", "Sn", "Sn", "Sn", "Sn", "Sn", "Sn", "Sn", "Sn", "Sn", "Sn", "Sn", "Sn", "Sn", "Sn", "Sn", "Sn", "Sn", "Sn", "Sn", "Sn", "Sn", "Sn", "Sn", "Sn", "Sn", "Sn", "Sn", "Sn", "Sn", "Sn", "Sn", "Sn", "Sn", "Sn", "Sn", "Sn", "Sn", "Sn"], "positions_angstrom": [[-3.142, 9.134, 5.5], [-7.894, 9.134, 5.5], [1.61, 4.013, 5.5], [-3.142, 4.013, 5.5], [-3.987, 6.573, 5.5], [-3.987, 11.694, 5.5], [0.765, 1.453, 5.5], [0.765, 6.573, 5.5], [-2.511, 5.68, 5.905], [-2.511, 10.8, 5.905], [-7.263, 10.8, 5.905], [2.241, 5.68, 5.905], [-4.618, 8.24, 5.905], [-4.618, 13.361, 5.905], [0.134, 3.12, 5.905], [0.134, 8.24, 5.905], [-0.93, 9.716, 6.42], [-5.682, 9.716, 6.42], [3.822, 4.595, 6.42], [-0.93, 4.595, 6.42], [-1.447, 7.155, 6.42], [-6.199, 7.155, 6.42], [-6.199, 12.276, 6.42], [-1.447, 2.035, 6.42], [-2.361, 8.597, 7.186], [-7.113, 8.597, 7.186], [2.391, 3.477, 7.186], [-2.361, 3.477, 7.186], [-4.768, 6.037, 7.186], [-4.768, 11.157, 7.186], [-0.016, 0.916, 7.186], [-0.016, 6.037, 7.186], [-3.11, 5.297, 7.635], [-3.11, 10.417, 7.635], [-7.862, 10.417, 7.635], [1.642, 5.297, 7.635], [-4.019, 7.857, 7.635], [-4.019, 12.978, 7.635], [0.733, 2.736, 7.635], [0.733, 7.857, 7.635], [-0.738, 6.122, 8.912], [-5.49, 6.122, 8.912], [-5.49, 11.243, 8.912], [-0.738, 1.002, 8.912], [-1.639, 8.683, 8.912], [-6.391, 8.683, 8.912], [3.113, 3.562, 8.912], [-1.639, 3.562, 8.912], [-4.75, 7.911, 9.304], [-4.75, 13.032, 9.304], [0.002, 2.791, 9.304], [0.002, 7.911, 9.304], [-2.378, 5.351, 9.304], [-2.378, 10.471, 9.304], [-7.13, 10.471, 9.304], [2.374, 5.351, 9.304], [-3.296, 6.793, 9.998], [-3.296, 11.913, 9.998], [1.456, 1.672, 9.998], [1.456, 6.793, 9.998], [-3.832, 9.353, 9.998], [-8.584, 9.353, 9.998], [0.92, 4.233, 9.998], [-3.832, 4.233, 9.998], [-4.752, 5.675, 10.693], [-4.751, 10.794, 10.691], [0.001, 0.554, 10.694], [0.001, 5.675, 10.693], [-2.376, 8.233, 10.698], [-7.13, 8.235, 10.689], [2.375, 3.112, 10.696], [-2.38, 3.116, 10.689], [-0.736, 7.463, 11.077], [-5.488, 7.465, 11.078], [-5.488, 12.583, 11.076], [-0.736, 2.343, 11.078], [-1.643, 10.026, 11.082], [-6.392, 10.024, 11.077], [3.109, 4.904, 11.083], [-1.64, 4.904, 11.078], [-3.104, 8.28, 12.378], [-3.1, 13.423, 12.363], [1.646, 3.155, 12.375], [1.651, 8.301, 12.362], [-4.012, 5.75, 12.374], [-4.042, 10.849, 12.369], [-8.764, 10.869, 12.379], [0.71, 5.729, 12.371], [-2.397, 10.104, 12.798], [-7.101, 10.112, 12.796], [2.353, 4.987, 12.797], [-2.35, 4.997, 12.799], [-4.757, 7.566, 12.791], [-4.751, 12.643, 12.794], [-0.01, 2.444, 12.788], [-0.002, 7.524, 12.798], [-0.923, 8.984, 13.537], [-5.689, 8.98, 13.572], [-5.675, 14.1, 13.533], [-0.936, 3.857, 13.572], [-1.451, 6.429, 13.572], [-1.434, 11.543, 13.554], [-6.206, 11.545, 13.57], [3.321, 6.422, 13.557], [-2.446, 7.922, 14.156], [-7.233, 7.899, 14.096], [2.31, 2.798, 14.137], [-2.481, 2.786, 14.094], [-4.663, 5.324, 14.066], [-4.657, 10.473, 14.191], [0.088, 0.197, 14.069], [0.094, 5.353, 14.199], [-3.132, 9.594, 14.469], [-7.911, 9.578, 14.507], [1.621, 4.465, 14.462], [-3.159, 4.466, 14.498], [-3.99, 7.023, 14.539], [-3.978, 12.157, 14.468], [0.77, 1.896, 14.546], [0.782, 7.036, 14.473], [4.227, 10.251, 17.113], [3.327, 13.38, 17.108], [-2.478, 11.429, 17.218], [-3.412, 14.63, 17.217], [5.153, 7.333, 16.872], [2.322, 6.197, 17.213], [1.393, 9.32, 17.219], [0.456, 12.269, 16.952], [-0.503, 15.35, 17.145], [-1.401, 18.527, 17.114], [2.858, 4.551, 19.809], [1.908, 7.643, 19.879], [0.931, 10.751, 19.928], [-0.006, 13.769, 19.8], [-0.984, 16.876, 19.728], [4.657, 8.938, 19.804], [3.715, 11.997, 19.76], [-1.961, 9.891, 19.803], [-2.928, 12.963, 19.874], [-3.926, 16.166, 19.912], [4.331, 9.955, 22.739], [3.381, 13.027, 22.739], [-2.322, 10.979, 22.739], [-3.272, 14.051, 22.739], [5.282, 6.883, 22.739], [2.193, 6.627, 22.739], [1.242, 9.699, 22.739], [0.292, 12.771, 22.739], [-0.659, 15.844, 22.739], [-1.609, 18.916, 22.739], [2.906, 4.322, 25.673], [1.955, 7.395, 25.673], [1.005, 10.467, 25.673], [0.054, 13.539, 25.673], [-0.896, 16.612, 25.673], [4.569, 9.187, 25.673], [3.618, 12.259, 25.673], [-2.084, 10.211, 25.673], [-3.034, 13.283, 25.673], [-3.985, 16.356, 25.673]]}, "run_times": ["search of a film's placings with PET-MAD (160 atoms): 163 s on 16 vCPUs (AMD EPYC).", "r²SCAN+rVV10 relaxation of a slab, 5 runs (40 to 160 atoms): 39 to 360 s each on 16 vCPUs (AMD EPYC).", "r²SCAN+rVV10 levels of a slab (160 atoms): 108 s on 16 vCPUs (AMD EPYC)."]}